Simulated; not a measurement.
{"formula": "Ca3TeO6", "space_group": "R3", "property": "band gap", "method": {"name": "HSE06, without phonons or spin–orbit coupling, but for the values that name the coupling", "program": "dft", "known_error": "In our tests on crystals other than halides to which it gave 4 to 6 eV, HSE06 missed 14 measured band gaps by 0.4 eV on average, nearly always too narrow, and 28 edges of absorption by as much, either way."}, "notes": ["The change that spin–orbit coupling makes to the gap is from HSE06 made self-consistent with it.", "Coordinates of k are in the reciprocal axes of the conventional cell."], "caution": "The crystal's structure or ground state is in some doubt; see the notes after the results.", "structure": {"cell": {"a": 5.683, "c": 14.354}, "sites": [["Ca", "3a", 0, 0, 0], ["Ca", "3a", 0, 0, 0.2253], ["Ca", "3a", 0, 0, 0.4968], ["Te", "3a", 0, 0, 0.7171], ["O", "9b", 0.022, 0.6102, 0.4551], ["O", "9b", 0.0845, 0.3807, 0.3007]], "relaxed_in": "r²SCAN", "starting_structure": "a calculated one from the Alexandria database"}, "values": {"band_gap_eV": 5.26, "gap_type": "indirect", "valence_top_at": "zone-boundary point k = (0.5, 0, 0.5)", "conduction_bottom_at": "Γ", "least_direct_gap_eV": 5.56, "least_direct_gap_at": "Γ", "band_gap_with_spin_orbit_eV": 5.26, "least_direct_gap_with_spin_orbit_eV": 5.56}, "ground_state": {"method": "r²SCAN", "program": "dft", "energy_above_hull_meV_per_atom": 32, "band_gap_eV": 4.17, "band_gap_with_spin_orbit_eV": 4.17, "magnetic_order": "none"}, "notes_on_the_results": {"notes": ["The remaining notes are on the crystal's structure and ground state.", "The crystal lies 32 meV per atom above another structure of this formula, one built by analogy with a form of Mg₃TeO₆, in space group R-3.", "Another structure of this formula, one from the Materials Project in space group P2_1/c, lies 30 meV per atom below the crystal."]}, "run_times": {"this_property": ["HSE06 single point with band energies, 2 runs (10 atoms): 10 s (3×3×3 k-mesh, bands at 1 k-point) and 18 s (50 k-points, bands at 2 k-points) on 16 vCPUs (AMD EPYC).", "HSE06+SOC single point with band energies (10 atoms, 3×3×3 k-mesh, bands at 1 k-point): 47 s on 16 vCPUs (AMD EPYC).", "Together these used 20 vCPU-minutes."]}}